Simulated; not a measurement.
{"formula": "Y6CuZn5", "space_group": "Cmmm", "property": "relaxed structure and formation energy", "method": {"name": "r²SCAN", "program": "dft", "known_error": "On alloys and other crystals with few anions or none in our tests, it missed measured formation enthalpies by 0.05 eV per atom and volumes by 1.5% on average. Its competing phases and elements may have used any of our builds. Put on one zero, their energies agreed within 0.13 meV per atom in nine of ten, but about one magnetic run in fifty ended in another state."}, "notes": ["A learned potential took the relaxation's first steps, and DFT finished it. No distortion of lower symmetry was looked for, except any that an order of spins or orbitals brings, so the crystal may be unstable against one.", "The hull is built from a list of measured and predicted phases of these elements, in the same method. Most of those were relaxed by a learned potential and then loosely by DFT, which in a few left the potential's cell as it was.", "In our tests the cohesive energies of 22 transition metals missed by 0.4 eV per atom on average, and a compound carries its elements' errors in proportion.", "The states at the Fermi level are averaged over about 0.1 eV.", "A label such as Y1 counts that element's sites, in the structure's order.", "The formation energy is relative to hcp Y (ferromagnetic in r²SCAN, unlike the real metal; the moments lower that metal by about 40 meV per Y atom), fcc Cu and hcp Zn."], "structure": {"cell": {"a": 5.016, "b": 15.048, "c": 7.105}, "sites": [["Y", "4k", 0, 0, 0.2457], ["Y", "8n", 0, 0.3353, 0.2478], ["Cu", "2b", 0.5, 0, 0], ["Zn", "2c", 0.5, 0, 0.5], ["Zn", "4i", 0, 0.1696, 0], ["Zn", "4j", 0, 0.1681, 0.5]], "relaxed_in": "r²SCAN", "before_relaxation": {"source": "a guess, made by putting other elements into a known structure and scaling its cell", "space_group": "Cmmm", "cell": {"a": 5.045, "b": 15.155, "c": 7.116}, "sites": [["Y", "4k", 0, 0, 0.2517], ["Y", "8n", 0, 0.3327, 0.2524], ["Cu", "2b", 0.5, 0, 0], ["Zn", "2c", 0.5, 0, 0.5], ["Zn", "4i", 0, 0.1708, 0], ["Zn", "4j", 0, 0.1669, 0.5]]}}, "values": {"formation_energy_eV_per_atom": -0.354, "energy_above_hull_meV_per_atom": 8, "cohesive_energy_eV_per_atom": 3.35, "band_gap_eV": 0.0, "states_at_fermi_level_per_eV_per_atom": 0.84, "unenhanced_sommerfeld_coefficient_mJ_per_K2_per_mol_of_atoms": 1.97, "density_g_per_cm3": 5.72, "volume_Å3_per_atom": 22.34, "magnetic_order": "none", "dimensions_of_bonding": 3, "is_polar": false, "nearest_neighbours_Å": {"Y–Cu": 3.04, "Y–Zn": 3.05}, "neighbours": {"Y1": "2 Cu at 3.06 Å, 6 Zn (4 at 3.09 and 2 at 3.11 Å) and 6 Y (1 at 3.49, 4 at 3.53 and 1 at 3.61 Å)", "Y2": "1 Cu at 3.04 Å, 7 Zn at 3.05 to 3.09 Å and 6 Y at 3.52 to 3.59 Å", "Cu": "8 Y (4 at 3.04 and 4 at 3.06 Å) [cube]", "Zn1": "8 Y (4 at 3.06 and 4 at 3.09 Å)", "Zn2": "8 Y (2 at 3.05, 4 at 3.07 and 2 at 3.09 Å)", "Zn3": "8 Y (4 at 3.08, 2 at 3.09 and 2 at 3.11 Å)"}, "shortest_distances_of_other_pairs_Å": {"Zn–Zn": 3.48, "Cu–Zn": 3.55}, "lowest_mixture_of_other_formulas": [{"formula": "YZn", "space_group": "Pm-3m", "share_of_atoms": 0.833, "formation_energy_eV_per_atom": -0.385, "structure_is_from": "the Materials Project"}, {"formula": "YCu", "space_group": "Pnma", "share_of_atoms": 0.167, "formation_energy_eV_per_atom": -0.242, "structure_is_from": "the Materials Project"}], "energy_above_that_mixture_meV_per_atom": 8}, "notes_on_the_results": {"notes": ["Another structure of this formula, one from Alexandria in space group Immm, is level with the crystal, and has nearly the same volume.", "No lower state came from starting with parallel or opposed spins."]}, "run_times": {"relaxation_and_ground_state": ["The learned potential PET-MAD, first guess at the structure, which DFT may not use (12 atoms): 19 s on 4 vCPUs (AMD EPYC).", "r²SCAN single point, 13 runs (12 atoms): from 16 s (144 k-points, light settings) to 52 s (144 k-points, spin-polarised, light settings) on 4 vCPUs (Intel Xeon), summing to 8.3 min.", "r²SCAN single point, 6 runs (spin-polarised, light settings): from 12 s to 51 s (both of those: 24 atoms, 80 k-points) on 16 vCPUs, summing to 3.0 min.", "r²SCAN relaxation (12 atoms, 144 k-points, 4 steps): 11 s on 16 vCPUs (Intel Xeon).", "r²SCAN single point with band energies (12 atoms, 162 k-points, bands at 190 k-points): 12 s on 16 vCPUs (AMD EPYC).", "Together these used 88 vCPU-minutes."]}}